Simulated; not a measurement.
{"formula": "NaCrO2", "space_group": "R-3m", "property": "infrared spectrum", "method": {"name": "r²SCAN+U (U = 1 eV on Cr), from the harmonic vibrations at Γ and the Born charges, with those charges from Berry phases, and with the electronic permittivity in HSE06", "program": "dft", "known_error": "In our tests of r²SCAN on 200 measured infrared and Raman lines of 41 crystals, half of the frequencies were within 1.6% and nine in ten within 7%, soft ones worst, but no intensity was compared with a measurement; none of those tests was on a magnet."}, "notes": ["In our tests HSE06's electronic permittivity was 5% below the measured one in MnO, and 7 to 25% below PBEsol+U's in four oxides.", "By symmetry, the optical modes are A1g + Eg, seen in Raman spectra alone; and 2A2u + 2Eu, seen in infrared spectra alone.", "Only a few kinds of bond are examined in naming a mode's motion, so it may also stretch others.", "The magnetic order has less symmetry than the atoms, and the modes are averaged over its domains, so any splitting that it causes is left out.", "The lines are at their harmonic, transverse frequencies. Stability away from Γ wasn't calculated. Intensities are areas, averaged over directions and for a mole of the formula as it's written. A relative one has the largest as 100, and is null where symmetry forbids the line. Brackets give the direction of the field that is absorbed. Only the main shares of the kinetic energy are given.", "The remaining notes are on the crystal's structure and ground state.", "In our tests on oxides, the gap in r²SCAN with a U missed measured ones by 0.5 eV on average, and was about as often too wide as too narrow.", "r²SCAN+U can choose the wrong magnetic order, or give one to a crystal that really has none."], "caution": "The crystal's structure or ground state is in some doubt; see the notes after the results.", "values": {"infrared_active_lines": 4, "strongest_line_cm-1": 460, "its_intensity_km_per_mol": 1768, "total_intensity_km_per_mol": 2146, "highest_polar_longitudinal_frequency_cm-1": 688, "lines": [{"frequency_cm-1": 195, "symmetry": "Eu (⊥ c)", "relative_intensity": 1, "raman_active": false, "kinetic_energy": "Na 77%, Cr 19%"}, {"frequency_cm-1": 313, "symmetry": "A2u (∥ c)", "relative_intensity": 8, "raman_active": false, "kinetic_energy": "Na 78%"}, {"frequency_cm-1": 452, "symmetry": "Eg", "relative_intensity": null, "raman_active": true, "kinetic_energy": "O 100%", "motion": "stretches Cr–O"}, {"frequency_cm-1": 460, "symmetry": "Eu (⊥ c)", "relative_intensity": 100, "raman_active": false, "kinetic_energy": "O 67%, Cr 32%", "motion": "stretches Cr–O"}, {"frequency_cm-1": 566, "symmetry": "A2u (∥ c)", "relative_intensity": 12, "raman_active": false, "kinetic_energy": "O 59%, Cr 41%", "motion": "stretches Cr–O"}, {"frequency_cm-1": 571, "symmetry": "A1g", "relative_intensity": null, "raman_active": true, "kinetic_energy": "O 100%"}]}, "structure": {"cell": {"a": 2.977, "c": 15.889}, "sites": [["Na", "3a", 0, 0, 0], ["Cr", "3b", 0, 0, 0.5], ["O", "6c", 0, 0, 0.233]], "relaxed_in": "r²SCAN+U (U = 1 eV on Cr)", "starting_structure": "a calculated one from the Materials Project"}, "ground_state": {"method": "r²SCAN+U", "program": "dft", "energy_above_hull_meV_per_atom": 0, "magnetic_order": "antiferromagnetic"}, "notes_on_the_results": {"notes": ["The Born charges, as means over directions and each element's atoms, are 1.12 for Na, 2.81 for Cr and −1.97 for O. A line's dipole needn't follow from the mean Born charges, since their principal values run from 1.33 to 3.55 for Cr and from −2.25 to −1.39 for O.", "The remaining notes are on the crystal's structure and ground state.", "A non-collinear magnetic order, of which none was calculated, is likely to be lower.", "In its magnetic order, a distortion strains the crystal by up to 0.3% and shifts atoms by up to 0.01 Å, which is averaged out in the structure that is given."]}, "run_times": {"this_property": ["r²SCAN+U finite-difference Γ-point phonons with their ground state (16 atoms, 60 k-points, spin-polarised): 69 s on 16 vCPUs (AMD EPYC).", "r²SCAN+U single point with Berry-phase polarisation (16 atoms, 80 k-points, spin-polarised): 18 s on 4 vCPUs (AMD EPYC).", "r²SCAN+U single point with Berry-phase polarisation, 12 runs (16 atoms, 80 k-points, spin-polarised): 12 to 16 s each on 16 vCPUs (AMD EPYC), summing to 2.7 min.", "HSE06 single point (16 atoms, 16 k-points, spin-polarised): 17 s on 16 vCPUs (AMD EPYC).", "HSE06 DFPT permittivity and Born charges with their ground state (16 atoms, 16 k-points, further k-points of its own for the field's response, spin-polarised): 2.9 min on 16 vCPUs (AMD EPYC).", "Together these used 1.9 vCPU-hours."]}}